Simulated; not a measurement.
{"formula": "RbScO2", "space_group": "R-3m", "property": "relaxed structure and formation energy", "method": {"name": "r²SCAN", "program": "dft", "known_error": "On oxides and halides in our tests, it missed measured formation enthalpies by 0.07 eV per atom and volumes by 1% on average. Its competing phases and elements may have used any of our builds. Put on one zero, their energies agreed within 0.13 meV per atom in nine of ten, but about one magnetic run in fifty ended in another state."}, "notes": ["A learned potential took the relaxation's first steps, and DFT finished it. No distortion of lower symmetry was looked for, except any that an order of spins or orbitals brings, so the crystal may be unstable against one.", "The hull is built from a list of measured and predicted phases of these elements, in the same method. Most of those were relaxed by a learned potential and then loosely by DFT, which in a few left the potential's cell as it was.", "In our tests the cohesive energies of 22 transition metals missed by 0.4 eV per atom on average, and a compound carries its elements' errors in proportion.", "The formation energy is relative to bcc Rb, hcp Sc (ferromagnetic in r²SCAN, unlike the real metal; the moments lower that metal by about 40 meV per Sc atom) and O₂ molecules.", "The gap in r²SCAN is typically 20 to 30% too narrow, by our tests."], "values": {"formation_energy_eV_per_atom": -2.932, "energy_above_hull_meV_per_atom": 0, "cohesive_energy_eV_per_atom": 5.55, "band_gap_eV": 3.84, "gap_is_direct": false, "least_direct_gap_eV": 4.21, "density_g_per_cm3": 4.6, "volume_Å3_per_atom": 14.65, "magnetic_order": "none", "dimensions_of_bonding": 3, "is_polar": false, "nearest_neighbours_Å": {"Sc–O": 2.16, "Rb–O": 2.84}, "neighbours": {"Rb": "6 O at 2.84 Å", "Sc": "6 O at 2.16 Å [ScO₆ octahedron, angles 83 to 97°]", "O": "3 Sc at 2.16 Å and 3 Rb at 2.84 Å"}, "shortest_distances_of_other_pairs_Å": {"Rb–Rb": 3.25, "Sc–Sc": 3.25, "Rb–Sc": 3.71}, "lowest_mixture_of_other_formulas": [{"formula": "RbSc3O5", "space_group": "Pnma", "share_of_atoms": 0.562, "formation_energy_eV_per_atom": -3.467, "structure_is_by_analogy": true}, {"formula": "Rb3ScO3", "space_group": "P2_1/c", "share_of_atoms": 0.438, "formation_energy_eV_per_atom": -2.19, "structure_is_by_analogy": true}], "energy_above_that_mixture_meV_per_atom": -24}, "measured": ["Measured on RbScO2 (P63/mmc): volume 14.63 Å³/atom (diffraction)."], "structure": {"cell": {"a": 3.25, "c": 19.21}, "sites": [["Rb", "3a", 0, 0, 0], ["Sc", "3b", 0, 0, 0.5], ["O", "6c", 0, 0, 0.2226]], "relaxed_in": "r²SCAN", "before_relaxation": {"source": "a calculated one from the Materials Project", "space_group": "R-3m", "cell": {"a": 3.258, "c": 19.235}, "sites": [["Rb", "3a", 0, 0, 0], ["Sc", "3b", 0, 0, 0.5], ["O", "6c", 0, 0, 0.2227]]}}, "notes_on_the_results": {"notes": ["Through its 6 O, Sc shares edges with 6 Sc. That count leaves out Rb.", "Another structure of this formula, a measured one (COD 1528203) in space group P6_3/mmc, lies 3 meV per atom below the crystal, which counts as a tie, and has nearly the same volume.", "The relaxed crystal is itself among the listed phases, one from the Materials Project, and the Materials Project or the COD lists a sample in its space group.", "No moments survive from a start with parallel spins.", "The band gap is indirect, from Γ to the zone-boundary point k = (0, 0.5, 1). The least direct gap lies at the zone-boundary point k = (0, 0.5, 1). Here k is in the reciprocal axes of the conventional cell."]}, "run_times": {"relaxation_and_ground_state": ["r²SCAN single point, 2 runs (4 atoms): 5 s (722 k-points) and 6 s (196 k-points, spin-polarised) on 4 vCPUs (AMD EPYC).", "r²SCAN relaxation (4 atoms, 196 k-points, 6 steps): 6 s on 4 vCPUs (AMD EPYC).", "r²SCAN single point with band energies, 3 runs (4 atoms, 196 k-points): from 5 s (bands at 39 k-points) to 6 s (bands at 151 k-points) on 4 vCPUs (AMD EPYC), summing to 16 s.", "Together these used 2.2 vCPU-minutes."]}}